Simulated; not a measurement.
{"formula": "Co2VGa", "space_group": "Fm-3m", "property": "surface energy and work function", "of": {"face": "(1 1 1)", "terminations": ["V, with Co at 0.83 Å beneath it as cut", "Co, with Ga at 0.82 Å beneath it as cut"]}, "method": {"name": "r²SCAN on a slab", "program": "dft", "known_error": "In our r²SCAN tests on four faces of Fe and Ni, work functions were 0.25 to 1.0 eV too low, and Fe's mean surface energy matched measurement; other magnets' are untested."}, "notes": ["Those differ slightly, which adds to the error of any difference between the runs, and can by itself fail a check.", "The surface stress is rough: in our test on one face of a metal, it went from 0.8 to 1.9 N/m with the mesh and the thickness.", "The moments are sizes, for each element's outermost atoms, however deep those lie. Each is within a sphere whose radius is about 0.4 of its atom's shortest bond, so a change in that bond at the face changes the value by that alone.", "The cut breaks 28.3 Co–V (2.48 Å), 21.2 Co–Co (2.86 Å), 21.2 V–Ga (2.86 Å) and 14.1 Co–Ga (2.48 Å) bonds per nm², for the two new faces together.", "The slab's two sides differ, so its energy and stress are their means, and any pair of numbers is in the order of the terminations.", "The slab is bare and stoichiometric. A learned potential (PET-OMat) chose its cut and starting positions, from which r²SCAN relaxed it, with its middle held. A reconstruction may have been missed, and no other thickness was tried.", "The remaining notes are on the crystal's structure and ground state.", "r²SCAN can give a metal moments that are too large, or that the real one lacks, and can choose the wrong order."], "caution": "Some of these results are doubtful; see the notes after them.", "structure": {"cell": {"a": 5.718}, "sites": [["Co", "8c", 0.25, 0.25, 0.25], ["V", "4a", 0, 0, 0], ["Ga", "4b", 0.5, 0.5, 0.5]], "relaxed_in": "r²SCAN", "starting_structure": "a measured one from the Crystallography Open Database", "slab": {"atoms": 16, "thickness_A": 13.2, "surface_cell": {"a": 4.04, "b": 4.04, "gamma": 120.0}}}, "values": {"mean_surface_energy_J_per_m2": 2.91, "work_function_eV": [3.44, 3.83], "mean_tensile_surface_stress_averaged_over_directions_N_per_m": 2.1, "outer_atoms_move_out_from_slab_middle_A": [{"V": -0.15}, {"Co": -0.27}], "moment_within_spheres_of_topmost_atoms_μB": [{"Co": 0.69}, {"Co": 0.96}], "their_moment_within_spheres_in_the_crystal_μB": [{"Co": 1.12}, {"Co": 1.12}]}, "ground_state": {"method": "r²SCAN", "program": "dft", "energy_above_hull_meV_per_atom": 0, "magnetic_order": "ferromagnetic"}, "notes_on_the_results": {"notes": ["The slab was started in the crystal's magnetic order, and no other was tried, but the spins of some Co atoms near a face turned over.", "Another cut of this face gives 2.81 J/m², as the mean of its two sides.", "Another cut of this face gives 2.84 J/m²."]}, "run_times": {"this_property": ["The learned potential PET-OMat, first guess at the structure, which DFT may not use (4 atoms): 7 s on 4 vCPUs (AMD EPYC).", "The learned potential PET-OMat, screening and relaxations of candidate slabs, 3 runs (at most 96 atoms): from 22 s (1 face) to 55 s (7 faces) on 16 vCPUs, summing to 1.7 min.", "r²SCAN relaxation in a fixed cell, 4 runs (spin-polarised, cell with vacuum): from 25 s (16 atoms, 81 k-points, 4 steps) to 2.4 min (32 atoms, 54 k-points, 7 steps) on 16 vCPUs (AMD EPYC), summing to 5.9 min.", "r²SCAN single point, 8 runs (spin-polarised): from 33 s (16 atoms, 196 k-points, cell with vacuum) to 5.8 min (32 atoms, 112 k-points, cell with vacuum) on 16 vCPUs (AMD EPYC), summing to 15 min.", "r²SCAN single point, 3 runs (4 atoms, spin-polarised): from 61 s (4,508 k-points) to 2.1 min (4,620 k-points) on 4 vCPUs (AMD EPYC), summing to 4.4 min.", "r²SCAN relaxation in a fixed cell, with its SCF unconverged, 2 runs (spin-polarised, cell with vacuum): 3.5 min (16 atoms, 81 k-points) and 25 min (32 atoms, 54 k-points) on 16 vCPUs (AMD EPYC).", "r²SCAN relaxation in a fixed cell (16 atoms, 81 k-points, spin-polarised, cell with vacuum, 5 steps): 9.0 min on 16 vCPUs (AMD EPYC).", "r²SCAN relaxation in a fixed cell (32 atoms, 54 k-points, spin-polarised, cell with vacuum, 8 steps): 87 min on 32 vCPUs (AMD EPYC).", "Together these used 63 vCPU-hours.", "These runs were for 6 cuts of its faces together."]}}